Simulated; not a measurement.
{"formula": "TlMg(SO4)2", "space_group": "R-3", "property": "refractive index and optical absorption", "method": {"name": "r²SCAN by independent particles, moved to HSE06's gap, without excitons, local fields, phonons or spin–orbit coupling", "program": "our DFT code", "known_error": "We have no test on magnets, and in our tests on 54 other crystals with direct gaps over 1.2 eV, it missed the refractive index measured below the gap by 3% on average."}, "notes": ["The onsets share the error of HSE06's gap. We have no test on such magnets, and in our tests on 44 magnetic insulators of 3d metals HSE06 missed the measured gap by 0.7 eV on average.", "The remaining notes are on the crystal's structure and ground state.", "r²SCAN can choose the wrong magnetic order, or give one to a crystal that really has none."], "caution": "Some of these results are doubtful; see the notes after them.", "structure": {"cell": {"a": 4.799, "c": 21.898}, "sites": [["Tl", "3a", 0, 0, 0], ["Mg", "3b", 0, 0, 0.5], ["S", "6c", 0, 0, 0.244], ["O", "6c", 0, 0, 0.313], ["O", "18f", 0.0311, 0.3854, 0.8906]], "relaxed_in": "r²SCAN", "starting_structure": "a calculated one from the Alexandria database"}, "values": {"refractive_index_at_long_wavelengths": 2.7, "electronic_permittivity": 7.59, "refractive_index_at_589_nm": 0.81, "refractive_index_at_589_nm_by_polarisation": {"across c": 0.48, "along c": 1.21}, "birefringence_at_long_wavelengths": 1.356, "birefringence_at_589_nm": 0.889, "abbe_number": null, "onset_of_direct_absorption_at_1_per_μm_eV": 1.0, "onset_above_band_gap_eV": 0.13, "onset_of_direct_absorption_at_10_per_μm_eV": 1.0, "direct_absorption_at_589_nm_per_μm": 16, "efficiency_of_an_ideal_solar_cell_0.5_μm_thick_by_direct_absorption_percent": 22.9}, "ground_state": {"method": "r²SCAN", "program": "our DFT code", "energy_above_hull_meV_per_atom": 78, "magnetic_order": "antiferromagnetic"}, "repeats": [{"of": "an absorption spectrum", "report": ["Where the record gives no value, any figure that this repeat has for it isn't a value either.", "Optical spectrum by independent particles, in VASP with r²SCAN, on the structure that r²SCAN relaxed in our DFT code, without excitons, local fields, phonons or spin–orbit coupling. It takes from our DFT code what the highest bands add to ε₁. VASP's own direct gap at our DFT code's k-point is 0.29 eV, against 0.29 in our DFT code. VASP's spectrum is moved to the first run's gaps in HSE06, which weren't repeated here. VASP's usual k-meshes left some of the spectrum's values unsettled, so they are all from a denser run.", "It gives: photon energy at which absorption reaches 1 per μm, 1.00 eV; height of the onset of absorption above the band gap, 0.13 eV; absorption coefficient at 589 nm, 16.85 per μm; spread of the onset of absorption between polarisations, 0.00 eV; long-wave birefringence by independent particles, 1.330; limiting solar efficiency of a film 500 nm thick, 23.0%.", "What follows moves so much on a coarser k-mesh that VASP's result doesn't count as converged, and so it is set aside: refractive index at 589 nm, 0.84 (0.81 on the coarser); birefringence at 589 nm, 0.889 (0.863 on the coarser); electronic permittivity by independent particles, 7.69 (7.55 on the coarser).", "Its Kane energy, 0.23 eV, doesn't describe the edge, since other k-points absorb strongly just above the gap.", "The order of its spins splits polarisations that the printed crystal makes alike, so we don't rely on its spread of the onsets."]}], "notes_on_the_results": {"notes": ["Every transition is moved up by 0.71 eV, which makes the least direct gap 1.00 eV, as in HSE06. The band gap in HSE06 is 0.87 eV, and without phonons nothing is absorbed between the two.", "The transition across r²SCAN's least direct gap is weak: its Kane energy 2|p|²/m is 0.23 eV, as a mean over polarisations (0.34 across c and 0.01 along c). No transition at that point up to 3.0 eV higher has a mean Kane energy of 1 eV. But absorption is strong just above that gap, so the transition across the least direct gap doesn't describe the edge.", "Up to 8 eV, the mean ε₂, smoothed by 0.1 eV, has 5 peaks, of which the lowest in energy and the most prominent are 16 at 1.1 eV, 6.1 at 1.5 eV, 1.8 at 3.2 eV and 1.8 at 7.4 eV.", "Light of 589 nm lies above the direct gap, so the index there is the real part of a complex one, which we haven't tested and which can change fast with the wavelength. The mean index rises by 0.1741 from 656 to 486 nm, for an Abbe number of -1.1, which doesn't count, since the crystal absorbs at or near those wavelengths.", "The mean indices, the absorption, its onsets and the efficiency are from n and k averaged over the three principal polarisations, whose permittivities are the eigenvalues of the complex tensor. The electronic permittivity is the mean of those eigenvalues in the static limit, and so needn't be the mean index squared. At 589 nm the three polarisations have indices of 0.44, 0.66 and 1.32, and coefficients 4πk/λ of 35, 9.4 and 4.5 per μm. The calculated state has less symmetry than the space group, so the principal polarisations aren't those that the space group singles out, and this spectrum is that of one domain. A figure across c is from ε averaged over that plane. Where the polarisations differ much, a real film or powder can be far from their mean, depending on its grains' size and orientation. For the first polarisation, ε₁ is negative, and a flat face would reflect 63% of the light, so the coefficient says how fast light dies away inside the crystal, and not how much of a beam is absorbed. Strong transitions at lower photon energies push at least one polarisation's ε₁ near or below zero there. Local fields and those transitions' lifetimes would move and weaken that resonance, so the values at this wavelength are only rough.", "Sunlight (AM1.5G) offers 52.1 mA/cm² above the band gap of 0.87 eV, of which a film 500 nm thick on a mirror, with no reflection at its front, absorbs 43.1 by direct transitions. With only the radiative loss of a perfect absorber with that gap, a film's efficiency would be 22.9%. That is as uncertain as the absorption near the edge.", "At photon energies where a polarisation has a negative ε₁ and an ε₂ under 0.05, it reflects light and hardly absorbs it, so its k counts as zero in the absorption, the onsets and the efficiency.", "The shift exceeds the gap that it corrects, so the strength of the absorption near the edge is uncertain. Where that absorption is strong, the index is uncertain too, even at long wavelengths. In a magnet one shift for all transitions is crude, and those within an ion's own shell, which colour many such crystals, are missing. Its magnetic order, with its orbitals, has less symmetry than the given structure, and so adds to any difference between polarisations. Domains, or warmth, would average that part out. Local fields, which are strong in a molecule or a molecular ion, would lower the index most along its bonds, and can halve the birefringence. If p, d or f levels of Tl form a band edge, spin–orbit coupling mixes them, which can brighten a weak or forbidden transition, though not one that parity forbids.", "The order of its spins splits polarisations that the given structure makes alike, so the spread of the onsets is unsure, and the birefringence may owe something to that order.", "The remaining notes are on the crystal's structure and ground state.", "In its magnetic order, a distortion strains the crystal by up to 0.9% and shifts atoms by up to 0.07 Å, which is averaged out in the structure that is given.", "In r²SCAN, a gap as narrow as this crystal's is often half the real one, or less.", "By the formula's charges, its Tl has a partly filled s shell, so in the real crystal those ions may split into two valences, and have no moments. In our tests the lowest forms of BaBiO₃, SrBiO₃ and BiO₂ had two Bi sites and no moments."]}, "run_times": {"this_property": ["Our DFT code, HSE06 single point with band energies, 3 runs (24 atoms, 30 k-points, spin-polarised): from 57 s (bands at 7 k-points) to 1.8 min (bands at 11 k-points) on 16 vCPUs (Intel Xeon), summing to 4.2 min.", "Our DFT code, r²SCAN single point with independent-particle optics (24 atoms, 350 k-points, 175-point k-mesh for the optics, 149 bands, k·p interpolation between the k-points, spin-polarised): 3.5 min on 16 vCPUs (Intel Xeon).", "Our DFT code, r²SCAN single point with independent-particle optics (24 atoms, 350 k-points, 1 k-point for the optics, 28 empty bands, spin-polarised): 1.9 min on 16 vCPUs (Intel Xeon).", "Together these used 2.6 vCPU-hours."]}}